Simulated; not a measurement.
{"material": "amorphous Mo₄₆Ni₂₇W₂₇", "nominal_atomic_percent": {"Mo": 46.0, "Ni": 27.0, "W": 27.0}, "how_its_cells_were_made": "The learned potential PET-MAD-S 1.6 cooled 6 melts of about 100 atoms (starting temperature 2300 to 2700 K) at 18 to 53 K/ps, with its pressure corrected to DFT's, to 45% of their starting temperature, and then to 300 K in a few ps. VASP, in r²SCAN at one k-point, without spin, then relaxed each glass's atoms and volume at 0 K. So fast a quench leaves more disorder than a real glass has, and the composition may really crystallise or unmix.", "cell": "Number 5 of 5. One cell's values scatter about the glass's.", "atoms_in_the_cell": {"Mo": 46, "Ni": 27, "W": 27}, "structure": {"method": "A learned potential's quench, relaxed in r²SCAN by VASP.", "cubic_cell_side_angstrom": 11.351, "positions_angstrom": {"Mo": [[0.97, 10.3, 10.24], [5.38, 9.35, 7.12], [8.77, 0.55, 3.25], [9.74, 5.37, 11.03], [6.47, 7.78, 8.98], [5.04, 7.97, 0.07], [5.71, 3.43, 1.19], [9.46, 0.74, 10.47], [2.13, 7.57, 10.6], [4.71, 9.2, 2.44], [5.92, 7.97, 4.45], [3.1, 0.68, 10.17], [10.6, 4.75, 2.7], [1.98, 9.63, 3.1], [7.68, 3.48, 3.56], [5.43, 3.17, 5.8], [7.31, 10.1, 0.06], [3.32, 4.71, 5.92], [3.47, 8.93, 9.06], [8.35, 5.37, 8.42], [0.23, 0.33, 3.79], [0.74, 1.49, 11.19], [9.73, 2.73, 1.19], [7.87, 4.95, 1.56], [10.59, 3.46, 9.65], [5.34, 10.27, 9.99], [0.51, 1.47, 8.68], [6.73, 0.31, 7.39], [0.66, 2.37, 2.56], [2.25, 4.88, 2.91], [5.15, 6.0, 2.38], [0.15, 1.27, 6.19], [6.58, 10.69, 4.85], [10.02, 8.0, 5.94], [7.75, 1.81, 5.5], [5.88, 4.91, 8.12], [9.12, 1.32, 8.11], [10.8, 5.87, 7.93], [1.27, 6.46, 6.04], [3.32, 2.49, 1.37], [7.89, 3.37, 10.35], [0.6, 6.35, 0.96], [8.24, 8.95, 4.12], [10.55, 0.01, 1.36], [5.82, 1.62, 3.31], [0.58, 7.12, 3.72]], "Ni": [[4.26, 0.13, 8.11], [3.45, 4.34, 8.36], [4.3, 6.33, 9.58], [2.24, 0.21, 5.26], [10.98, 7.55, 10.31], [7.93, 9.4, 6.84], [7.63, 4.52, 5.97], [7.75, 6.12, 3.94], [10.01, 2.58, 4.27], [2.71, 8.45, 6.75], [6.86, 10.54, 2.39], [4.94, 3.63, 10.19], [9.81, 9.64, 10.62], [4.93, 2.42, 8.18], [9.04, 9.38, 1.66], [3.62, 0.29, 3.2], [8.01, 10.34, 9.05], [1.05, 3.91, 7.7], [5.6, 5.53, 5.0], [3.18, 9.76, 0.29], [1.99, 0.14, 1.46], [4.62, 3.9, 3.53], [2.36, 6.44, 8.2], [1.11, 5.34, 9.87], [7.3, 2.94, 7.77], [2.42, 3.11, 10.03], [10.61, 9.37, 3.52]], "W": [[7.38, 6.98, 6.42], [9.92, 5.42, 5.25], [4.91, 0.35, 0.93], [3.36, 7.16, 4.43], [4.6, 6.95, 6.93], [0.89, 3.93, 0.53], [4.67, 0.77, 5.74], [1.98, 10.83, 7.68], [6.49, 1.29, 9.89], [0.67, 8.36, 8.19], [9.22, 8.01, 8.53], [2.74, 2.16, 7.08], [3.83, 9.7, 5.03], [0.74, 3.98, 5.02], [3.49, 5.23, 0.4], [6.44, 5.69, 10.86], [9.49, 10.97, 5.57], [2.79, 7.51, 1.82], [0.27, 8.91, 1.15], [8.35, 7.6, 11.01], [9.59, 7.1, 2.54], [10.44, 10.42, 8.04], [9.81, 3.43, 6.86], [2.76, 2.4, 4.24], [0.72, 9.51, 5.61], [7.44, 1.41, 1.1], [7.01, 7.78, 1.89]]}}, "density": {"method": "The volume that VASP's r²SCAN gave after the learned potential's quench.", "known_error": "Against 31 measured amorphous metals it was 3% high on average, and its root-mean-square error in a change was 9%.", "g_per_cm3": 12.4}, "resistivity": {"method": "Calculated by the Kubo–Greenwood formula, in r²SCAN without spin, by our plane-wave PAW DFT code, at 500 eV on a shifted 3×3×3 mesh. The formula's delta function is broadened to a half-width of 0.1 eV at 1/e of its height. The conductivity is averaged over the axes. The structure is VASP's relaxed one, with no thermal motion, so the temperature enters only by the Fermi function. Spin–orbit coupling, localisation beyond the cell, and a real sample's impurities, voids and surfaces are left out.", "known_error": "It narrowly missed our bar on 93 measured amorphous metals with under 40% of Mn, Fe and Co. It was about 10% low on average, and the root-mean-square error of the logarithm was 26% (32% among films), against 53% for one constant. By a split made afterwards, the 71 that are based on transition metals give 21% against 28%, with 83% of clearly different pairs in the right order, where our bar is 85%. All ten that measure over 300 µΩ cm came out at 0.4 to 0.7 of that. Only one of the 93 held nitrogen, and none was a boride or phosphide of an early transition metal.", "cautions": ["Some of these results are doubtful; see the notes after them."], "at_300_k_microohm_cm": 119.0, "at_other_broadenings_microohm_cm": {"0.05 eV": 123.0, "0.2 eV": 115.0, "0.4 eV": 111.0}, "notes_on_the_results": {"cautions": ["In this cell, the program found no broadening at which the conductivity is level at 300 K.", "Among the checked alloys that were calculated at 100 to 200 µΩ cm, one constant did as well as this method (22%), so a small difference from another such alloy may not be real."]}}, "density_of_states": {"method": "Our sums over the same levels, in r²SCAN without spin, by our plane-wave PAW DFT code, each broadened by exp(−x²/s²) with s = 0.15 eV, and counting both spins.", "known_error": "It wasn't checked against measurements. A measured Sommerfeld coefficient is larger than the bare one, by the electrons' coupling to vibrations and spins.", "at_the_fermi_level_per_ev_and_atom": 0.84}, "run_times": ["r²SCAN ground state and Kubo–Greenwood sums in our DFT code (100 atoms): 259 s on 16 vCPUs (AMD EPYC)."]}